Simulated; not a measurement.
{"formula": "Pu2HBr3", "space_group": "C2/m", "property": "magnetic ordering temperature, exchange couplings and magnons", "method": {"name": "r²SCAN linear response, with a classical Monte Carlo", "program": "The DFT code and UppASD 6.0.2", "known_error": "Our tests had too few crystals with such spins to give its error, but a weak ferromagnet's temperature can be over ten times too high."}, "notes": ["These values belong to the calculated collinear order, which may well not be the real one, and another order would have others.", "The spins are turned slightly, with all the electrons free to relax, and the energy is mapped on E = −Σ J e·e over pairs of unit vectors, so a positive J favours parallel spins.", "The response is on a k-mesh of 288 points, with 132 empty bands and a smearing of 0.1 eV.", "The response leaves out the U with which the crystal was relaxed.", "The Curie–Weiss temperature is much rougher than an ordering temperature, and can have the wrong sign where couplings compete.", "An element's sites are numbered as they come in the structure.", "The remaining notes are on the crystal's structure and ground state.", "The ground state's moments on plutonium are the spins alone, without the orbital moments that spin–orbit coupling brings. The real moments on plutonium, and their order, may be quite different, and in many such metals they vanish.", "r²SCAN+U can choose the wrong magnetic order, or give one to a crystal that really has none."], "caution": "Some of these results are doubtful; see the notes after them.", "structure": {"cell": {"a": 16.382, "b": 4.202, "c": 11.007, "beta": 116.63}, "sites": [["Pu", "4i", 0.0893, 0, 0.4503], ["Pu", "4i", 0.3622, 0, 0.2003], ["H", "4i", 0.0775, 0, 0.6634], ["Br", "4i", 0.1558, 0, 0.0061], ["Br", "4i", 0.2702, 0, 0.3806], ["Br", "4i", 0.4468, 0, 0.7636]], "relaxed_in": "r²SCAN+U (U = 1 eV on Pu)", "starting_structure": "a calculated one from the Alexandria database"}, "values": {"curie_temperature_K": null}, "ground_state": {"method": "r²SCAN+U", "program": "dft", "energy_above_hull_meV_per_atom": 1, "magnetic_order": "ferromagnetic", "kind_of_order_is_decided_in_this_method": false}, "notes_on_the_results": {"notes": ["Because of the f moments of Pu, none of the figures below is given as a value.", "An oxide or a halide without a gap is often a false metal, whose couplings can be far from the real crystal's.", "In this calculation it is a metal. Its spins are Pu1 6.18 and Pu2 5.81 μB, with what they induce around them. Spin–orbit coupling is left out, and the functional describes the f moments of Pu badly, so what follows may be far from the truth.", "The chief couplings in meV, each with the first atom's number of such neighbours: Pu1–Pu1 +58.4 (1 at 3.55 Å), +15.3 (2 at 4.20 Å), +1.5 (2 at 5.31 Å), +4.2 (2 at 5.50 Å); Pu1–Pu2 +15.0 (1 at 4.08 Å), +7.2 (1 at 4.08 Å), +14.1 (1 at 4.14 Å), +8.2 (1 at 4.14 Å); Pu2–Pu2 +5.7 (2 at 4.20 Å), +2.4 (2 at 4.78 Å).", "All of one atom's couplings add up to: Pu1 +147, Pu2 +61.8 meV. The model fades them out between 7 and 14 Å, and each sum is of the faded ones, though the chief couplings are given whole.", "In the model this order is stable against every small turn, so no spiral, canting or other order lies lower.", "In a classical Monte Carlo (UppASD) it orders at 194 K, against 467 K in mean field. The Curie–Weiss temperature is +414 K.", "Magnons, by UppASD's linear spin-wave theory without anisotropy: their band is 74 meV wide, and the stiffness D of ħω = Dq² is 48 meV Å², the geometric mean of three principal values that run from 21 to 120. That is an exchange stiffness A of 1.4 pJ/m. The higher magnons would be broadened by the electrons' spin flips.", "The remaining notes are on the crystal's structure and ground state.", "The lowest calculated mixture of competing phases rests on the fitted energy of Pu, with which that metal's compounds can be off by 1 eV for each of its atoms. Alloys and other metal-rich compounds of Pu are left out in r²SCAN+U, and one of them might lower the mixture.", "The magnetic order is undecided, since the lowest states are too close to rank with confidence.", "The gap depends on the order: in r²SCAN+U and on the same k-points, another state, with a net moment of 6.0 μB per formula unit, has a gap of 0.21 eV.", "An order of the f orbitals shifts atoms by up to 0.02 Å, which is averaged out in the structure that is given.", "The crystal comes out as a metal with its U, which suits insulators: a U favours moments, and an order of charges or orbitals that would open a gap can be missed."]}, "run_times": {"this_property": ["r²SCAN single point (12 atoms, 54 k-points, spin-polarised, light settings): 3.3 min on 4 vCPUs (Intel Xeon).", "r²SCAN single point with exchange couplings (12 atoms, 288 k-points, spin-polarised): 38 min on 32 vCPUs (Intel Xeon).", "UppASD, classical Heisenberg Monte Carlo temperature scan with the model's ground state and spin waves (4 spins and 262 couplings per cell, supercells of some thousands of spins): 19 s on 16 vCPUs (Intel Xeon).", "Together these used 20 vCPU-hours."]}}